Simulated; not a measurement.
{"film": "amorphous Ga–Zn oxide (Ga:Zn = 1:1)", "defect": "one added H", "method": "Plane-wave PAW DFT in VASP 6.6.1, with the potentials In_d, Ga_d_GW, Zn, O and H, at 450 eV, in a periodic amorphous cell of about 72 metal atoms, made self-consistent at the one k-point (¼, ¼, ¼). Each run begins with a rough one in PBEsol, which in a charged cell gives a BRMIX warning, as it starts from neutral atoms. Every run is a single point at a structure that r²SCAN relaxed in our DFT code, in a cell that a learned potential had quenched. A defect's structure is a minimum from a search about one site. It needn't be the lowest there, nor its charge the stable one. The cell has one defect for about 100 O, and a uniform background cancels any charge. Its O are matched to the perfect film's by the least movement, which also names any vacant site, and a distance from the defect is from the nearest of that site and its H. r²SCAN and LAK are meta-GGAs, and HSE06 is a screened hybrid. A shift is a core electron's binding energy, as XPS sees it, less its element's mean in the perfect cell. An initial-state shift has no hole, and is that of the depth of r²SCAN's 1s level, for the metals too. A shift with the hole comes from the cost in total energy of taking an electron from one atom's O 1s, In 3d, Ga 2p or Zn 2p shell and out of the cell, while the valence electrons relax, without spin, and the atoms and the other core electrons are held. That cost less the 1s level's depth is set against its mean over eight O, or two atoms of that metal, drawn at random from the perfect cell, and the difference is added to the initial-state shift. A defect's cell is aligned with the perfect one on the levels of the half of the atoms that lie furthest from the defect. The atoms described are any hydroxyl's O, the nearest metal to any H on metal and, where electrons are trapped, the nearby metal or pair of metals whose spheres gain most s electrons in r²SCAN. Beside an H, those must also match the metals that hold the electrons in our DFT code. If that leaves no O or no metal, the most changed one is added, which is that within 4 Å whose 1s level the defect moves most, up or down. In, Ga and Zn count as bonded to O within 2.65, 2.35 and 2.5 Å, and to H within 2.45, 2.2 and 2.25, and H to O within 1.3.", "film's_making": "The film is modelled by 8 cubic, periodic and stoichiometric cells of 162 atoms, with no surface and no hydrogen of their own. A learned potential cooled each from a melt, at 10 K/ps from 1,900 to 700 K, at no pressure. r²SCAN relaxed the cells to zero pressure, though a cube keeps a shear stress of about 1 GPa, and aged them: it put a vacancy (neutral, and +2) or a proton at each O, or a hydride beside each metal atom, relaxed, undid that and relaxed again, and kept any form that was over 0.04 eV lower with no O–O or metal–metal bond. A wider search can still find lower ones. A sputtered or ALD film isn't made so, and its structure may differ.", "known_errors": "An initial-state shift can have the wrong sign beside a defect: in our first 450 or so defects, r²SCAN's hole added 0.4 to 1.0 eV at a hydroxyl, and took 0.3 to 1.0 eV from a metal with trapped electrons, 0.2 ± 0.1 from a hydride's metal and 0.1 ± 0.2 from an O beside a vacancy. Beside a charged defect that was alone, with no free carriers, the shifts would be roughly 0.2 eV higher for each positive charge and lower for each negative one, which can be 100% of them, and that isn't added. The few drawn atoms leave the zero of the shifts with a hole unsure by about 0.04 eV, or 8% of a shift of 0.5 eV. In five defects' cells, a cutoff of 600 eV or four k-points moved r²SCAN's shifts by at most 0.01 eV, or 2% of their mean size. Between gases, such shifts were within about 5% of those of PySCF with all electrons, though each metal had only two or three gases. No larger cell was tried, and no second code has repeated a film.", "lab_check": "Against hydroxyls' measured O 1s shifts in eight crystalline hydroxides and oxyhydroxides, r²SCAN's were 14% (0.16 eV) off on average, mostly too small, which passes our bar of 25%. LAK's and HSE06's were 12% off. In amorphous InGaZnO₄, ZnGa₂O₄ and ZnAl₂O₄, seven separations of O 1s from a metal's line, less the same in that metal's own oxide, were 92% (0.23 eV) off in r²SCAN, which misses that bar, though the sources themselves scatter by 0.1 to 0.3 eV. The shifts of metal–metal bonds in GaSe and InSe had the right sign and were 33% too small, but are too few for a test. No shift at a vacancy or a hydride was checked.", "series": "XPS shifts: added H atoms in amorphous Ga–Zn oxide (Ga:Zn = 1:1)", "cell": {"name": "cell 8, site 161", "atoms_with_no_defect": "Ga36 Zn36 O90", "side_Å": 12.65, "film's_density_g/cm³": 5.17}, "charge": "−1", "hydrogen_is": "H on metal", "atoms_within_4_Å_of_the_defect_or_described_below,_by_their_numbers_in_this_cell,_xyz_in_Å": "H 162: 0.00 0.00 0.00; Ga 3: 0.74 -1.29 -0.43; Zn 60: -0.22 2.10 -0.04; O 146: -1.54 1.15 1.28; O 93: 1.14 1.75 1.37; O 161: 2.52 -0.15 -0.49; O 76: -0.46 -1.76 -1.87; O 141: 0.20 -2.35 1.16; O 140: -0.35 1.80 -1.94; Ga 4: -0.14 1.06 2.52; Zn 52: -2.77 -0.42 0.83; Ga 10: 2.77 1.36 0.62; Ga 15: -0.73 -1.97 2.72; O 136: 0.12 -0.48 3.44; O 110: 1.66 -2.89 -1.04; Zn 48: 0.81 1.18 -3.34; O 82: -3.25 -1.48 -0.77; O 148: -2.44 -1.65 2.27; Zn 69: -1.94 1.42 -2.91; Ga 13: -2.29 -1.95 -2.30; Ga 11: 3.37 -0.35 -2.10; O 95: 2.06 -0.23 -3.41", "about_this_form": ["A wider search in r²SCAN has since found a lower form at this site and charge.", "The perfect film here is a lower form of the cell, to which the search for this defect led, though the drawn atoms are the first form's.", "This form came from a search for H on metal, which usually isn't the lowest at this charge: in r²SCAN a hydroxyl beside a metal–metal bond is often lower."], "atoms": [{"line": "O 1s of atom 110", "is": "the most changed O within 4 Å", "neighbours_(and_how_many_O_each_metal_has)": "Zn at 1.93 Å (4 O), Ga at 1.94 Å (4 O), Ga at 1.96 Å (5 O)", "from_the_defect_Å": 3.5, "in_the_perfect_film": "Ga at 1.86 Å (4 O), Ga at 1.87 Å (4 O), Zn at 1.98 Å (4 O)", "moved_from_there_Å": 0.38, "initial-state_shift_in_r²SCAN_eV": -0.67, "of_which_the_change_from_the_perfect_film_eV": -0.82, "shift_with_the_hole_eV": {"r²SCAN": -0.68, "LAK": -0.7, "HSE06": -0.71}}, {"line": "Ga 2p of atom 3", "is": "the nearest metal to an H on metal", "neighbours": "O at 1.93, 1.94, 1.99 and 2.11 Å; H at 1.55 Å; nearest metal Ga at 2.83 Å", "from_the_defect_Å": 1.55, "in_the_perfect_film": "O at 1.79, 1.87, 1.90 and 1.90 Å; nearest metal Ga at 3.08 Å", "moved_from_there_Å": 0.25, "initial-state_shift_in_r²SCAN_eV": -0.23, "of_which_the_change_from_the_perfect_film_eV": -0.56, "shift_with_the_hole_eV": {"r²SCAN": -0.49, "LAK": -0.44, "HSE06": -0.52}}], "other_atoms_within_4_Å": {"columns": "the atom (and its neighbours), its distance from the defect in Å, its initial-state shift in r²SCAN, and the change in that from the perfect film, in eV", "rows": ["Zn 60 (4 O and 1 H, was 4 O) 2.11 0.02 0.10", "O 146 (GaZn3) 2.31 0.03 -0.07", "O 93 (Ga2Zn) 2.49 -0.39 -0.21", "O 161 (Ga3) 2.57 0.10 -0.73", "O 76 (Ga3, was Ga2) 2.61 -0.92 -0.22", "O 141 (Ga3) 2.63 -0.35 -0.67", "O 140 (Zn4) 2.67 -0.17 0.12", "Ga 4 (4 O) 2.73 -0.23 -0.05", "Zn 52 (4 O) 2.92 -0.17 0.12", "Ga 10 (4 O) 3.15 -0.23 -0.26", "Ga 15 (4 O) 3.44 -0.56 -0.23", "O 136 (Ga2Zn) 3.47 -0.04 -0.09", "Zn 48 (4 O) 3.64 0.14 0.00", "O 82 (Ga2Zn) 3.65 0.01 -0.09", "O 148 (GaZn2) 3.72 -0.64 -0.11", "Zn 69 (4 O, was 5 O) 3.78 0.23 0.09", "Ga 13 (5 O, was 4 O) 3.79 -0.11 -0.11", "Ga 11 (4 O) 3.98 0.13 -0.26", "O 95 (Ga2Zn) 3.99 0.34 -0.10"]}, "initial-state_shifts_in_r²SCAN_of_the_cell's_90_O": {"mean_change_from_the_perfect_film_of_the_11_within_4_Å_eV": -0.27, "greatest_eV": {"here": 0.92, "at_the_same_sites_in_the_perfect_film": 0.97}, "number_over_+0.8_eV": {"here": 1, "at_the_same_sites_in_the_perfect_film": 3}}, "rough_addition_to_the_shifts_beside_the_defect_if_it_were_alone,_with_no_background_or_free_carriers,_as_a_point_charge_in_the_film's_calculated_static_permittivity_eV": -0.25, "mean_seconds_for_one_hole_on_16_vCPUs,_with_the_last_two_starting_from_r²SCAN's_orbitals": {"the start in PBEsol": 189, "r²SCAN": 272, "LAK": 280, "HSE06": 2502}, "run_times": ["r²SCAN ground state, with core levels and field gradients, in VASP, 2 runs (162 to 163 atoms): 504 to 736 s each on 16 vCPUs (AMD EPYC).", "single points with a core hole in r²SCAN, then LAK, then HSE06, in VASP, 2 runs (163 atoms): 2,594 to 3,899 s each on 16 vCPUs (AMD EPYC, Intel Xeon).", "LAK ground state, with core levels and field gradients, in VASP (163 atoms): 419 s on 16 vCPUs (AMD EPYC).", "HSE06 ground state, with core levels and field gradients, in VASP (163 atoms): 3,711 s on 16 vCPUs (AMD EPYC)."]}